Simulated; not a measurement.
{"formula": "Y4C3", "space_group": "I-43d", "property": "Seebeck coefficient against doping and temperature", "of": {"carriers": "electrons"}, "method": {"name": "Boltzmann equation at a constant relaxation time, on r²SCAN's bands with spin–orbit coupling", "program": "The DFT code and BoltzTraP2 26.3.1", "known_error": "In our tests on 18 doped crystals with gaps under 1 eV in r²SCAN, it missed 76 measured coefficients by 24 μV/K in the median, and nine in ten by under 100."}, "notes": ["BoltzTraP2 interpolated the bands from 74 k-points that symmetry leaves distinct, and misses further points near the edges by about 1 meV.", "Each mass is that of one parabolic band with as many electrons and the same conductivity or Seebeck coefficient. Those are of the electrons alone, and count the undoped crystal's own among them.", "While one sign of carrier conducts, the coefficient depends on how the relaxation time changes with energy, and not on its length. The second set of values has scattering in proportion to the density of states, which in doped crystals missed measurements by more, nearly always falling short, and sometimes had the wrong sign.", "The highest power factor is sought among the dopings of 10¹⁷ to 10²¹ per cm³ that give the coefficient the carriers' own sign, and leave the Fermi level within 0.5 eV of the gap.", "Doping only moves the Fermi level in the static crystal's bands, which is crude at 10²¹ per cm³. Phonon drag and polarons are left out, and whether the crystal can be so doped or so heated isn't calculated.", "The remaining notes are on the crystal's structure and ground state.", "In an intermetallic compound, boride, carbide or silicide of a transition metal, the gap in r²SCAN can be too wide as well as too narrow."], "caution": "Some of these results are doubtful; see the notes after them.", "values": {"net_doping_per_cm3": [1e+18, 1e+19, 1e+20, 1e+21], "seebeck_coefficient_microvolt_per_K": {"300 K": [-452, -259, -101, -32], "600 K": [-555, -360, -179, -68], "900 K": [-233, -426, -247, -111]}, "seebeck_coefficient_with_scattering_by_density_of_states_microvolt_per_K": {"300 K": [-387, -196, -49, 10], "600 K": [-481, -286, -106, 10], "900 K": [-104, -339, -162, -12]}, "conductivity_over_relaxation_time_1e18_per_ohm_m_s": {"300 K": [0.079, 0.78, 6.5, 34], "600 K": [0.061, 0.6, 5.3, 29], "900 K": [0.08, 0.43, 3.9, 24]}, "undoped_seebeck_coefficient_microvolt_per_K": {"600 K": 126, "900 K": 142}, "undoped_seebeck_coefficient_with_scattering_by_density_of_states_microvolt_per_K": {"600 K": 237, "900 K": 219}, "undoped_conductivity_over_relaxation_time_1e18_per_ohm_m_s": {"600 K": 0.0032, "900 K": 0.075}, "undoped_carriers_of_each_sign_per_cm3": {"600 K": 2.2e+16, "900 K": 6.5e+17}, "fermi_level_above_the_conduction_band_bottom_eV": {"300 K": [-0.07, -0.01, 0.09, 0.3], "600 K": [-0.21, -0.09, 0.05, 0.27], "900 K": [-0.36, -0.2, -0.02, 0.22]}, "conductivity_mass_in_electron_masses": {"300 K": [0.36, 0.36, 0.44, 0.84], "600 K": [0.46, 0.47, 0.53, 0.96], "900 K": [0.65, 0.66, 0.72, 1.2]}, "seebeck_mass_in_electron_masses": {"300 K": [0.72, 0.73, 0.78, 1.1], "600 K": [0.81, 0.82, 0.86, 1.2], "900 K": [0.98, 0.98, 1.0, 1.4]}, "highest_power_factor_over_relaxation_time_1e10_W_per_m_K2_s": {"300 K": 7.0, "600 K": 18, "900 K": 30}, "doping_at_that_power_factor_per_cm3": {"300 K": 5e+19, "600 K": 2e+20, "900 K": 5e+20}, "seebeck_coefficient_at_that_power_factor_microvolt_per_K": {"300 K": -138, "600 K": -145, "900 K": -146}, "gap_of_these_bands_eV": 0.79}, "structure": {"cell": {"a": 7.879}, "sites": [["Y", "16c", 0.0447, 0.0447, 0.0447], ["C", "12a", 0.375, 0, 0.25]], "relaxed_in": "r²SCAN", "starting_structure": "a calculated one from the Alexandria database"}, "ground_state": {"method": "r²SCAN", "program": "dft", "energy_above_hull_meV_per_atom": 52, "magnetic_order": "none"}, "notes_on_the_results": {"notes": ["The undoped crystal's own electrons and holes change the coefficient by 10 μV/K or more up to 10¹⁸ per cm³ at 900 K, and the second set's often at heavier doping and lower temperature too. Those values hang on the gap, and on giving electrons and holes the same relaxation time. r²SCAN usually makes a gap too narrow. HSE06 gives these bands a gap of 1.13 eV.", "The bands have a gap of 0.79 eV, against a gap of 0.80 eV without spin–orbit coupling.", "Within 0.3 eV of their bottom, the conduction bands have minima at Γ (one valley, shared by 2 bands).", "The undoped values hang on the gap, and the coefficient above all on the assumption that electrons and holes have the same relaxation time. At 600 K they hold only for a perfect crystal, since a real one's defects can outnumber so few carriers. At 300 K the gap is too wide for the sums to give them."]}, "run_times": {"this_property": ["r²SCAN+SOC single point with band energies, 4 runs (14 atoms, 5×5×5 k-mesh): from 16 s (bands at 20 k-points) to 28 s (bands at 27 k-points) on 16 vCPUs (AMD EPYC), summing to 85 s.", "BoltzTraP2, band interpolation and Boltzmann transport (14 atoms, 28 bands, 74 irreducible k-points): 14 s on 4 vCPUs (AMD EPYC).", "BoltzTraP2, band interpolation and search for valleys (14 atoms, 28 bands, 74 irreducible k-points): 10 s on 4 vCPUs (AMD EPYC).", "Together these used 24 vCPU-minutes."]}}